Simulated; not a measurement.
{"formula": "CaAl2Si2O7(OH)2·H2O", "space_group": "Cmcm", "property": "relaxed structure and ground state", "method": {"name": "vdW-DF2", "program": "VASP 6.6.1", "in_general": "The crystal is relaxed with density functional theory in VASP, a plane-wave PAW code, using vdW-DF2, a nonlocal van der Waals functional, with spin. DFT starts from a learned potential's guess (PET-MAD or PET-OMat) where that lies near the starting structure, and from the starting structure too where the guess goes far. A few collinear magnetic orders are tried wherever a moment survives, and the relaxation keeps the starting symmetry unless such an order lowers it. All this is at 0 K, for perfectly ordered crystals, without zero-point energy, spin–orbit coupling or a Hubbard U. VASP gives the energies, forces and stresses, and our own optimiser moves the atoms and the cell, with the stress corrected for the finite cutoff."}, "values": {"volume_Å3_per_atom": 9.42, "density_g_per_cm3": 2.91, "formation_energy_eV_per_atom": -2.531, "band_gap_eV": 4.99, "least_direct_gap_eV": 4.99, "magnetic_order": "none"}, "structure": {"cell": {"a": 5.95, "b": 8.992, "c": 13.384}, "sites": [["Ca", "4c", 0, 0.1632, 0.25], ["Al", "8d", 0.25, 0.25, 0], ["H", "8f", 0, 0.0376, 0.5638], ["H", "8f", 0, 0.165, 0.6894], ["Si", "8f", 0, 0.4835, 0.6333], ["O", "4c", 0, 0.4478, 0.25], ["O", "4c", 0, 0.8957, 0.25], ["O", "8f", 0, 0.144, 0.5513], ["O", "8f", 0, 0.3599, 0.0658], ["O", "16h", 0.2274, 0.3829, 0.6158]], "relaxed_in": "vdW-DF2", "starting_structure": "a measured one from the Crystallography Open Database", "before_relaxation": {"space_group": "Cmcm", "cell": {"a": 5.85, "b": 8.79, "c": 13.122}, "sites": [["Ca", "4c", 0, 0.1667, 0.25], ["Al", "8d", 0.25, 0.25, 0], ["H", "8f", 0, 0.0383, 0.561], ["H", "8f", 0, 0.1623, 0.6886], ["Si", "8f", 0, 0.4807, 0.6328], ["O", "4c", 0, 0.4504, 0.25], ["O", "4c", 0, 0.8899, 0.25], ["O", "8f", 0, 0.1382, 0.5477], ["O", "8f", 0, 0.3629, 0.0648], ["O", "16h", 0.2273, 0.3785, 0.617]]}}, "measured": ["Measured at 295 K: a = 5.850 Å, b = 8.790 Å and c = 13.122 Å (Kolesov et al., European Journal of Mineralogy, 2007; COD 9010839). The relaxed volume is 6.1% larger. In the measured cell, the relaxed fractional coordinates put every atom within 0.07 Å of its measured place."], "notes_on_the_results": {"notes": ["Relaxed CaAl₂Si₂O₇(OH)₂·H₂O: space group Cmcm, 38 atoms in the primitive cell, 9.42 Å³ per atom, 2.91 g/cm³", "Neighbours: Ca has 8 O (6 at 2.41 to 2.56 and 2 at 3.03 Å) [4 more O at 3.55 to 3.64 Å]. Al has 6 O (2 at 1.90, 2 at 1.96 and 2 at 1.99 Å) [AlO₆ octahedron, angles 80 to 100°]. H1 has 1 O at 0.97 Å, and faces 1 O at 2.24 Å (O–H···O 127°). H2 has 1 O at 0.98 Å, and faces 1 O at 1.86 Å (O–H···O 140°). Si has 4 O (2 at 1.64, 1 at 1.67 and 1 at 1.68 Å) [SiO₄ tetrahedron, angles 101 to 113°]. O1 has 2 Si at 1.68 Å (137° apart) and 1 Ca at 2.56 Å. O2 has 2 H at 0.98 Å (112° apart) and 1 Ca at 2.41 Å. O3 has 1 H at 0.97 Å and 2 Al at 1.90 Å (Al–O–Al 103°). O4 has 1 Si at 1.67 Å, 2 Al at 1.99 Å and 1 Ca at 3.03 Å. O5 has 1 Si at 1.64 Å, 1 Al at 1.96 Å (Si–O–Al 120°) and 1 Ca at 2.45 Å. The shortest Al–Al distance is 2.98 Å, Si–Si 3.12 Å, Al–Si 3.13 Å, Ca–Si 3.54 Å and Ca–Al 3.74 Å.", "Formation energy: −2.531 eV per atom, from fcc Ca (space group Fm-3m), fcc Al (space group Fm-3m), H₂ molecules, Si (space group Fd-3m) and O₂ molecules.", "Magnetism: no moments survive from a start with parallel spins.", "Band gap (vdW-DF2): 4.99 eV, direct, at Γ."]}, "run_times": {"this_calculation": ["The learned potential PET-MAD, first guess at the structure, which DFT may not use (38 atoms): 12 s on 4 vCPUs (Intel Xeon).", "VASP, vdW-DF2 single point, 2 runs (38 atoms): 74 s (16 k-points, spin-polarised, light settings) and 2.1 min (64 k-points) on 32 vCPUs (AMD EPYC).", "The learned potential PET-OMat, finite-difference Hessian to precondition DFT's relaxation (38 atoms): 11 s on 4 vCPUs (Intel Xeon).", "VASP, vdW-DF2 relaxation (38 atoms, 16 k-points, 5 steps): 4.6 min on 32 vCPUs (Intel Xeon).", "VASP, vdW-DF2 single point with band energies (38 atoms, 24 k-points, bands at 65 k-points): 3.5 min on 32 vCPUs (AMD EPYC).", "Together these used 6.1 vCPU-hours."]}}